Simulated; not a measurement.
{"formula": "NbRhPdCu", "space_group": "I-4m2", "property": "plasma frequency and Fermi velocity", "method": {"name": "r²SCAN", "program": "The DFT code and BoltzTraP2 26.3.1", "known_error": "In our tests on 28 metals, its plasma frequencies missed the measured ones by 13% in the median and were mostly too high, most of all in the magnets Fe and FeSn, at 1.7 and 2.6 times the measured."}, "notes": ["BoltzTraP2 interpolated the bands from 301 irreducible k-points. The sums over the Fermi surface are at 300 K, without spin–orbit coupling. The plasma frequency is Drude's, unscreened. All electrons are taken to have one mean free path λ, which isn't calculated. Correlations that make electrons heavier are left out."], "values": {"plasma_frequency_eV": 4.84, "rms_fermi_velocity_1e5_m_per_s": 5.39, "resistivity_times_mean_free_path_1e-16_ohm_m2": 11.6, "lowest_plasma_frequency_eV": 4.41, "highest_plasma_frequency_eV": 5.61, "resistivity_times_mean_free_path_along_best_axis_1e-16_ohm_m2": 8.68, "resistivity_times_mean_free_path_along_worst_axis_1e-16_ohm_m2": 13.9}, "structure": {"cell": {"a": 3.926, "c": 7.452}, "sites": [["Nb", "2a", 0, 0, 0], ["Rh", "2c", 0, 0.5, 0.25], ["Pd", "2d", 0, 0.5, 0.75], ["Cu", "2b", 0, 0, 0.5]], "relaxed_in": "r²SCAN", "starting_structure": "a calculated one from the Alexandria database"}, "ground_state": {"method": "r²SCAN", "program": "dft", "energy_above_hull_meV_per_atom": 0, "magnetic_order": "none"}, "notes_on_the_results": {"notes": ["The plasma frequency is 4.41 eV in the ab plane and 5.61 along c, with a root mean square of 4.84. On their own k-mesh, these sums have 0.44 states per eV and atom at the Fermi level.", "The resistivity times λ is 13.9 × 10⁻¹⁶ Ω m² in the ab plane and 8.68 along c, with a harmonic mean of 11.6."]}, "run_times": {"this_property": ["r²SCAN single point with band energies, 3 runs (4 atoms, 800 k-points): from 12 s (bands at 163 k-points) to 21 s (bands at 320 k-points) on 4 vCPUs (AMD EPYC), summing to 47 s.", "BoltzTraP2, band interpolation and Boltzmann transport, 2 runs (4 atoms, 4 bands): 13 s (163 irreducible k-points) and 13 s (301 irreducible k-points) on 4 vCPUs (AMD EPYC).", "Together these used 4.9 vCPU-minutes."]}}